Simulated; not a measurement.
{"material": "amorphous Al₇₂Zr₂₈ oxynitride with 11% N", "family": "amorphous high-κ oxides", "design": {"base": "Al", "second": "Zr", "second_percent": 28, "third": null, "third_percent": 0, "fourth": null, "fourth_percent": 0, "nitrogen": 11}, "nominal_atomic_percent": {"Al": 28.19, "N": 6.69, "O": 54.16, "Zr": 10.96}, "method": "One cell of this glass, which learned potentials quenched from the melt and DFT then relaxed. One cell's values scatter about the glass's. Springs kept the hot anions from pairing. So fast a quench leaves more disorder than a real glass has, and the composition may really crystallise or unmix. VASP then calculated the cells in r²SCAN+rVV10 at one k-point, without spin. A cell counts as relaxed if no force is over 0.15 eV/Å. A learned potential proposes how the ions follow a strain or a field, and directions in which it slides are pinned. That can leave one cell's modulus a fifth too high. The moduli are Voigt's averages, an upper bound. Neighbours are counted within 1.32 times the cation's usual distance to its three nearest anions, and their means are over the cations. The mean bond length averages each kind of bond's median. The formation energy is from the elements' crystals and molecules, whose runs had their own cutoff and k-meshes, with no correction. The electrons' responses are plain r²SCAN's. The spectrum is of independent electrons on a finer mesh, with the empty bands raised by HSE06's shift. Tauc's line is fitted where α is 30,000 to 200,000 per cm, and no gap is given where it ends well below the cells' lowest transitions. The index is at 633 nm, from ε∞ in a finite field, with that spectrum's dispersion.", "check_against_measurements": {"summary": "Against measurements on dense films and bulk glasses of oxides and oxynitrides, this method's mean error, and its root-mean-square error in a change, were: density 1% low and 5% (45 cases); Young's modulus 18% low and 21% (29 cases); index 1% high and 3% (34 cases); dielectric constant κ 3% low and 37% (76 cases); Tauc gap 13% low and 23% (31 cases, and 1 with no value). Over amorphous materials of all sorts, they were 1% high and 2% for 50 bond lengths, and 1% high and 13% for 53 coordination numbers. No formation energy or thermal conductivity was compared.", "properties": {"density": {"bar": "met", "least_change_taken_as_resolved": "12%"}, "Young's modulus": {"bar": "missed, with an error in a change of 21% (23% among films), against a bar of 11% and 64% for predicting no change", "least_change_taken_as_resolved": "26%"}, "refractive index": {"bar": "missed, with an error in a change of 4.1% among films, against a bar of 3.5% and 19% for predicting no change", "least_change_taken_as_resolved": "7%"}, "dielectric constant κ": {"bar": "missed, with an error in a change of 37% (45% among films), against a bar of 15% and 90% for predicting no change", "least_change_taken_as_resolved": "57%"}, "Tauc gap": {"bar": "missed, with an error in a change of 23%, against a bar of 9% and 39% for predicting no change", "least_change_taken_as_resolved": "26%"}, "mean bond length": {"bar": "missed, with an error in a change of 2.7% among films, against a bar of 2% and 22% for predicting no change", "least_change_taken_as_resolved": "4%"}, "mean coordination number": {"bar": "missed, with an error in a change of 13% (15% among films), against a bar of 10% and 69% for predicting no change", "least_change_taken_as_resolved": "17%"}}}, "atoms_in_the_cell": {"Al": 29, "N": 7, "O": 55, "Zr": 11}, "density_g_per_cm3": 4.024, "youngs_modulus_gpa": 176.546, "mean_coordination": 5.05, "mean_bond_length_angstrom": 1.94, "formation_energy_ev_per_atom": -3.1, "static_dielectric_constant": 13.01, "refractive_index": 1.931, "tauc_gap_ev": 4.554, "bulk_modulus_gpa": 139.028, "shear_modulus_gpa": 68.516, "electronic_dielectric_constant": 3.623, "hse06_gap_between_levels_at_gamma_ev": 4.661, "failures": [], "structure_from_the_learned_potential": {"cubic_cell_side_angstrom": 10.448, "positions_angstrom": {"Al": [[4.452, 6.375, 4.253], [7.303, 6.436, 5.58], [0.93, 7.255, 10.066], [0.556, 4.8, 1.472], [4.732, 7.172, 6.817], [2.977, 8.452, 1.432], [9.858, 1.957, 3.149], [9.63, 2.191, 0.549], [6.566, 5.961, 9.348], [7.938, 0.536, 8.994], [4.129, 1.37, 5.778], [4.26, 1.565, 1.231], [1.975, 0.399, 2.705], [1.158, 5.311, 4.437], [2.351, 8.757, 4.863], [8.534, 8.54, 9.505], [3.942, 7.859, 9.444], [5.683, 6.52, 1.819], [1.874, 0.277, 10.036], [8.058, 8.197, 3.091], [8.492, 5.433, 2.779], [1.863, 6.634, 7.349], [9.331, 1.013, 5.968], [7.972, 3.036, 7.973], [0.407, 7.457, 2.736], [2.832, 9.897, 7.302], [4.797, 1.628, 9.015], [1.622, 2.115, 5.125], [9.801, 9.845, 1.067]], "N": [[2.916, 9.295, 3.09], [4.698, 2.934, 4.84], [4.242, 8.744, 7.823], [10.361, 5.7, 2.991], [4.739, 3.486, 8.735], [9.126, 0.98, 1.844], [8.036, 9.911, 0.112]], "O": [[9.718, 3.67, 8.022], [2.832, 5.729, 3.935], [10.235, 8.667, 10.118], [9.61, 9.758, 5.85], [0.833, 7.977, 4.355], [0.003, 3.144, 1.822], [9.588, 8.601, 2.33], [6.36, 7.911, 6.27], [4.996, 0.126, 2.061], [7.455, 4.506, 8.941], [5.376, 7.556, 3.258], [2.751, 2.661, 6.481], [2.807, 9.126, 10.218], [6.309, 0.83, 8.466], [8.007, 6.903, 9.566], [8.177, 4.308, 1.473], [0.045, 5.667, 10.413], [1.526, 7.434, 1.369], [7.493, 6.803, 2.156], [3.358, 1.295, 10.157], [3.39, 5.816, 6.912], [0.338, 1.934, 6.251], [5.802, 1.572, 0.236], [5.164, 6.576, 8.594], [5.824, 5.432, 0.392], [1.13, 10.394, 1.222], [8.18, 2.269, 9.887], [1.792, 8.409, 6.65], [0.448, 1.669, 9.891], [0.269, 7.076, 8.21], [2.312, 4.623, 1.324], [8.687, 2.002, 4.563], [6.675, 2.434, 2.527], [0.798, 5.917, 6.042], [7.931, 9.324, 8.048], [7.671, 4.973, 4.32], [5.076, 5.183, 2.954], [5.512, 5.743, 5.668], [3.92, 7.896, 5.197], [1.583, 3.597, 4.173], [4.456, 3.402, 1.132], [7.064, 9.604, 3.159], [3.034, 1.8, 2.528], [5.514, 0.208, 5.346], [1.96, 4.017, 8.876], [0.819, 1.104, 3.835], [8.543, 6.325, 6.868], [1.669, 0.348, 8.257], [8.572, 1.39, 7.511], [2.759, 0.129, 5.491], [4.19, 0.823, 7.474], [6.8, 3.319, 6.59], [2.524, 6.684, 9.257], [4.426, 7.52, 0.798], [8.473, 7.466, 4.621]], "Zr": [[5.977, 9.725, 7.171], [9.377, 5.548, 8.589], [6.803, 3.146, 4.502], [4.519, 4.054, 6.746], [1.047, 2.444, 8.091], [9.983, 7.875, 6.071], [6.604, 3.504, 0.617], [3.452, 3.871, 2.969], [5.005, 9.451, 3.736], [7.073, 0.507, 1.617], [3.469, 4.617, 9.957]]}}, "structure_relaxed_by_dft": {"cubic_cell_side_angstrom": 10.448, "positions_angstrom": {"Al": [[4.454, 6.383, 4.242], [7.311, 6.44, 5.575], [0.937, 7.261, 10.064], [0.563, 4.799, 1.466], [4.74, 7.174, 6.814], [2.982, 8.447, 1.429], [9.855, 1.962, 3.146], [9.618, 2.202, 0.546], [6.57, 5.964, 9.352], [7.936, 0.532, 8.996], [4.117, 1.372, 5.782], [4.256, 1.567, 1.236], [1.972, 0.398, 2.714], [1.157, 5.323, 4.432], [2.355, 8.749, 4.865], [8.547, 8.542, 9.505], [3.949, 7.858, 9.435], [5.688, 6.524, 1.813], [1.864, 0.266, 10.039], [8.064, 8.205, 3.09], [8.498, 5.433, 2.774], [1.871, 6.629, 7.349], [9.319, 1.011, 5.968], [7.962, 3.038, 7.973], [0.414, 7.469, 2.732], [2.833, 9.895, 7.299], [4.787, 1.618, 9.019], [1.598, 2.14, 5.13], [9.797, 9.855, 1.063]], "N": [[2.912, 9.286, 3.089], [4.695, 2.936, 4.846], [4.246, 8.745, 7.821], [10.365, 5.705, 2.984], [4.732, 3.482, 8.751], [9.121, 0.984, 1.842], [8.033, 9.912, 0.115]], "O": [[9.706, 3.662, 8.037], [2.835, 5.728, 3.93], [10.244, 8.671, 10.116], [9.614, 9.759, 5.854], [0.84, 7.969, 4.355], [0.01, 3.144, 1.818], [9.591, 8.605, 2.326], [6.364, 7.92, 6.256], [4.986, 0.134, 2.073], [7.453, 4.506, 8.947], [5.369, 7.564, 3.246], [2.746, 2.644, 6.475], [2.794, 9.111, 10.21], [6.303, 0.826, 8.482], [8.012, 6.905, 9.557], [8.178, 4.304, 1.469], [0.052, 5.667, 10.413], [1.531, 7.428, 1.368], [7.493, 6.808, 2.152], [3.352, 1.283, 10.164], [3.4, 5.816, 6.915], [0.32, 1.943, 6.26], [5.797, 1.566, 0.242], [5.172, 6.573, 8.587], [5.818, 5.428, 0.39], [1.132, 10.395, 1.229], [8.168, 2.266, 9.881], [1.802, 8.401, 6.654], [0.421, 1.645, 9.887], [0.279, 7.073, 8.214], [2.318, 4.626, 1.323], [8.682, 1.998, 4.563], [6.683, 2.441, 2.533], [0.806, 5.915, 6.044], [7.923, 9.325, 8.055], [7.677, 4.978, 4.316], [5.077, 5.189, 2.948], [5.521, 5.752, 5.659], [3.922, 7.887, 5.197], [1.573, 3.609, 4.17], [4.463, 3.398, 1.14], [7.058, 9.6, 3.162], [3.031, 1.803, 2.534], [5.521, 0.226, 5.346], [1.952, 4.008, 8.892], [0.817, 1.111, 3.843], [8.553, 6.321, 6.861], [1.673, 0.344, 8.259], [8.548, 1.389, 7.503], [2.775, 0.1, 5.489], [4.191, 0.822, 7.475], [6.781, 3.327, 6.599], [2.529, 6.682, 9.252], [4.438, 7.527, 0.789], [8.477, 7.469, 4.616]], "Zr": [[5.981, 9.733, 7.174], [9.383, 5.548, 8.591], [6.8, 3.145, 4.493], [4.539, 4.056, 6.743], [1.043, 2.433, 8.1], [9.99, 7.87, 6.075], [6.605, 3.502, 0.603], [3.457, 3.873, 2.974], [5.001, 9.457, 3.747], [7.069, 0.506, 1.621], [3.474, 4.625, 9.963]]}}, "run_times": ["melt and quench on the learned potential PET-MAD-S 1.6 (with VASP's single points, to correct its pressure), 6 runs (97 to 102 atoms): 4,695 to 5,170 s each on 4 vCPUs (Intel Xeon).", "r²SCAN+rVV10 relaxation in VASP, 6 runs (97 to 102 atoms): 161 to 334 s each on 16 vCPUs (AMD EPYC, Intel Xeon).", "r²SCAN response to a field in VASP, 4 runs (97 to 102 atoms): 630 to 1,302 s each on 16 vCPUs (AMD EPYC).", "r²SCAN+rVV10 force constants in VASP, 4 runs (97 to 102 atoms): 413 to 634 s each on 16 vCPUs (AMD EPYC, Intel Xeon).", "r²SCAN+rVV10 elastic constants in VASP, 6 runs (97 to 102 atoms): 449 to 1,032 s each on 16 vCPUs (AMD EPYC).", "HSE06 levels in VASP, 4 runs (97 to 102 atoms): 142 to 174 s each on 16 vCPUs (AMD EPYC).", "r²SCAN optical spectrum in VASP, 4 runs (97 to 102 atoms): 457 to 617 s each on 16 vCPUs (AMD EPYC)."]}